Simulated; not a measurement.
{"formula": "Ca3(BH4)3(BO3)", "space_group": "Cmc2_1", "property": "lattice thermal conductivity", "of": {"temperature_K": 600}, "method": {"name": "the phonons' Boltzmann equation with three-phonon, four-phonon and isotope scattering, and wave-like tunnelling between branches, on forces from r²SCAN", "program": "The DFT code, phono3py 4.13 and FourPhonon 1.3, with our own scripts for the force constants", "known_error": "In our tests near 300 K, some in PBEsol, crystals that were too anharmonic for this method or had imaginary modes came out at 0.3 to 4 times the measured value."}, "notes": ["The crystal is taken as perfectly ordered, and any mixing of its elements on one kind of site, as in a solid solution, would usually lower the conductivity, and greatly if their masses differ widely.", "An element's sites are numbered in the order in which the structure lists them.", "Wavevectors q are in the reciprocal axes of the conventional cell.", "The remaining notes are on the crystal's structure and ground state.", "The gap in r²SCAN is typically 20 to 30% too narrow, by our tests."], "caution": "Some of these results are doubtful; see the notes after them.", "values": {"conductivity_W_per_m_K": null}, "structure": {"cell": {"a": 8.937, "b": 7.999, "c": 11.748}, "sites": [["Ca", "4a", 0, 0.0793, 0], ["Ca", "8b", 0.2318, 0.2217, 0.2684], ["H", "4a", 0, 0.3508, 0.7928], ["H", "4a", 0, 0.4105, 0.3339], ["H", "8b", 0.1088, 0.4879, 0.1932], ["H", "8b", 0.1245, 0.2405, 0.4523], ["H", "8b", 0.1623, 0.3356, 0.979], ["H", "8b", 0.1799, 0.1238, 0.5945], ["H", "8b", 0.2442, 0.3575, 0.5643], ["B", "4a", 0, -0.001, 0.7758], ["B", "4a", 0, 0.4931, 0.754], ["B", "8b", 0.2235, 0.2213, 0.5216], ["O", "4a", 0, 0.1233, 0.1932], ["O", "8b", 0.1329, 0.0485, 0.8241]], "relaxed_in": "r²SCAN", "starting_structure": "a calculated one from the Materials Project"}, "ground_state": {"method": "r²SCAN", "program": "dft", "energy_above_hull_meV_per_atom": 0, "magnetic_order": "none"}, "notes_on_the_results": {"notes": ["The conductivity isn't settled, since at 600 K the calculated widths of its phonons are on average 47.8% of their frequencies, counting none as over 100%, and we trust this perturbation theory only up to 8%. Without four-phonon scattering, whose calculated rates are unsure once they are so high, the mean width would be 10.3%. The fitted force constants give no imaginary phonon.", "The solution itself came to 1.55 W/(m K), as a mean over directions. That and the figures below may be far off, and count as no values. In our tests, crystals that were too anharmonic mostly came out at 0.4 to 0.9 times their measured conductivities, but CuI at 4 times. The force constants were fitted to the forces in 70 randomly displaced supercells, with Born charges found by perturbation theory with r²SCAN.", "By direction, the solution came to 1.52 W/(m K) along a, 1.50 along b and 1.63 along c.", "The heat capacity is 2.95 MJ/(m³ K). In displacements as large as classical thermal motion's, the cubic forces are 24% of the harmonic ones. The strongest bonds set that figure, which says little of a loosely held atom. Over all the modes, most of which carry little heat, the phonons' widths are on average 47.8% of their frequencies, and would be 10.3% without four-phonon scattering. Four-phonon collisions make 54% of the scattering of those that carry the heat.", "Half of the heat is carried by phonons below 56 cm⁻¹, and nine tenths below 134, in a spectrum that reaches 2492 and whose widest gap runs from 1335 to 2363. Half is carried by free paths of over 1.9 nm, in modes that hold 0.40% of the heat capacity. Half is carried by phonons that are faster than 3.1 km/s, and half by those that live longer than 0.55 ps. These medians follow whichever modes still carry the heat, so more scattering can raise them.", "By frequency, 24% of the heat is carried below 40 cm⁻¹, and from there, in steps of 20 cm⁻¹, the shares are 29, 13, 11, 7, 6, 2, 2 and 1%, with 4% above 200. By branch, counted from the lowest at each wavevector, the first 6 carry 27, 29, 7, 6, 10 and 1%, and the other 126 together 20%.", "These are the 8 modes with the largest shares of the heat on this mesh of 90 wavevectors, each with its number of equivalent wavevectors, its frequency, speed and lifetime, and their joint share: branch 1 at q = (0, 0, 1/3), ×2, 31 cm⁻¹, 3.1 km/s, 4.2 ps, 8.3%; branch 2 at q = (0, 0, 1/3), ×2, 33 cm⁻¹, 3.2 km/s, 3.6 ps, 7.8%; branch 1 at q = (0, 1/5, 0), ×2, 29 cm⁻¹, 3.4 km/s, 3.0 ps, 5.5%; branch 2 at q = (1/3, 1/5, 0), ×4, 54 cm⁻¹, 3.3 km/s, 1.1 ps, 4.8%; branch 2 at q = (0, 1/5, 1/3), ×4, 49 cm⁻¹, 3.5 km/s, 1.1 ps, 4.7%; branch 3 at q = (0, 1/5, 0), ×2, 55 cm⁻¹, 6.1 km/s, 0.71 ps, 4.1%; branch 5 at q = (0, 0, 1/3), ×2, 68 cm⁻¹, 5.1 km/s, 0.68 ps, 3.6%; branch 5 at q = (0, 1/5, 1/3), ×4, 83 cm⁻¹, 5.1 km/s, 0.39 ps, 3.4%. The modes nearest Γ also stand for the longer waves that the mesh misses, so their shares, and those of the lowest frequencies, depend on the mesh. The four-phonon rates are sampled at random, so the lifetime and share of a mode that is scattered mostly that way can be far off.", "It would be 20% higher without four-phonon scattering, the same with one isotope of each element, and the same by relaxation times. Tunnelling between modes gives 87% of it, or 1.4 W/(m K), which is left out of the shares of the heat above. Our own correction for the longest sound waves, which phono3py's mesh samples poorly, gives 3% of the conductivity. In grains of 100 nm, whose walls scatter every phonon, it is 1.54 W/(m K), or 99% as much. That includes 1.4 W/(m K) of tunnelling, which was calculated again with the walls' scattering added to the modes' widths. Of the heat in those grains, tunnelling aside, half is carried below 59 cm⁻¹ and nine tenths below 138, and the lowest three branches carry 62%. With tunnelling, the conductivity within such a grain is 1.52 W/(m K) along a, 1.50 along b and 1.61 along c. Tunnelling isn't calculated again for the mean values without four-phonon scattering and with one isotope of each element, but is held at 1.4 W/(m K).", "By the fitted force constants, the lowest optical mode at Γ is 71 cm⁻¹, moving the atoms mostly along a, with 64% of its kinetic energy on Ca (63% on Ca2), 21% on O (15% on O2) and 11% on B; and the lowest mode of the waves that double the cell, at q = (0, 0, 1/2), is 45 cm⁻¹, moving the atoms mostly along b, with 58% of its kinetic energy on Ca (41% on Ca2 and 18% on Ca1), 21% on O (14% on O2) and 17% on B. A mode can be low because its atoms are heavy, so these shares needn't show which atom is held most loosely.", "At 600 K its phonons are strongly damped. Heat then also shifts their frequencies, which is left out, and can change the value by a third or more. The widths and the four-phonon share may be too high, and the conductivity too low, since the crystal has stiff bonds, with phonons up to 2492 cm⁻¹, and where such bonds swing, as in a molecular ion, this method can overstate four-phonon scattering. Hydrogen's zero-point motion is large, and its effect on the force constants is left out. In our test, r²SCAN gave LiH 1.5 times its measured conductivity, and NaH 3 times a pressed pellet's.", "A separate calculation of its harmonic spectrum, by frozen waves, found no imaginary mode at its own wavevectors."]}, "run_times": {"this_property": ["Drawing of randomly displaced supercells: 7 s on 4 vCPUs (AMD EPYC).", "r²SCAN single point, 74 runs: from 5 s (132 atoms, 2 k-points) to 30 s (220 atoms, 6 k-points) on 16 vCPUs (AMD EPYC), summing to 14 min.", "r²SCAN DFPT permittivity and Born charges with their ground state (44 atoms, 32 k-points, further k-points of its own for the field's response): 20 s on 16 vCPUs (AMD EPYC).", "phono3py and FourPhonon, phonon Boltzmann transport with three-phonon scattering and randomly sampled four-phonon processes, after a fit of force constants to given forces (44 atoms, 90 three-phonon q-points): 14 min on 16 vCPUs (AMD EPYC).", "Together these used 7.5 vCPU-hours."]}}